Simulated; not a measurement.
{"series": "Core levels after adsorption of the compounds MF4 on amorphous HfO₂ with 6.7 OH per nm²", "what_changes": "the central atom M", "about": "These values are gathered from the members' own records, and the series may have further members that aren't given here. A pair of members is compared in the methods that have both. The methods disagree on it if two put it in opposite orders, each by more than any stated margin, and it's otherwise too close to tell if one is within that margin. Signs are counted likewise. A percentage is null where the mean size is within the margin. Agreement between methods doesn't show that they're right.", "quantities": [{"quantity": "shift of the named atom's line from the free molecule's, in eV", "methods_and_checks": ["Plane-wave PAW DFT in VASP 6.6.1, as the difference of total energies with and without a core hole, corrected on a surface for the hole's periodic images. Each functional takes the same structure, which r²SCAN+rVV10 in our DFT code relaxed, mostly from a learned potential's proposal. Each element's binding energies are tied to one measured line, so the functionals' agreement on their size shows little, and it's their changes between members that test them. The runs have a frozen core, and on our test molecules r²SCAN's 2p shifts of Al, Si, P and S were on average 6 to 7% larger than all-electron PySCF's, by up to 0.6 eV, and some metals' were off by as large a share or more. A small shift whose initial- and final-state parts nearly cancel can be off by a larger one. A member with unlike atoms of an element gives the sort that its note names. Unless the quantity names an element, that atom can be of another element from one member to the next, as the one that binds comes first. Outside metals each face has its own zero, its vacuum level, so a change of binding energy between faces includes that of their potentials, and spectra wouldn't show it as it stands. Members can differ in their site and coverage, and their own records have the known errors."], "members": [{"member": "SiF4", "note": "2p3/2 of Si in SiF4, bonded to 4 F, and to 2 O of the surface; counted from free SiF4's Si bonded to 4 F; its sort is unchecked against measurements", "r²SCAN": -3.88, "HSE06": -3.91, "PBEsol": -3.94}, {"member": "SF4", "note": "1s of F in SF4, bonded to S, and to Hf of the surface; counted from free SF4's F bonded to S (the one at 692.80 eV in r²SCAN, 1.66 Å from its heavy neighbour); its sort is unchecked against measurements", "r²SCAN": -2.7, "HSE06": -2.7, "PBEsol": -2.81}, {"member": "TiF4", "note": "2p3/2 of Ti in TiF4, bonded to 4 F, and to 2 O of the surface; counted from free TiF4's Ti bonded to 4 F; its own record has a doubt; its sort is unchecked against measurements. Its energy was slow to settle, probably as electrons drifted into a level that the hole pulls down, so every functional's value may include some or all of that transfer. Its values, but for PBEsol's, are from a second start, which stops sooner, with less transfer of electrons, and where a transfer is real the first may be the better.", "HSE06": -3.41, "PBEsol": -3.64}, {"member": "HfF4", "note": "4f7/2 of Hf in HfF4, bonded to 4 F, and to 3 O of the surface; counted from free HfF4's Hf bonded to 4 F; its sort is unchecked against measurements", "r²SCAN": -3.25, "HSE06": -3.27, "PBEsol": -3.33}]}, {"quantity": "F 1s binding energy from the clean face's vacuum level, in eV", "methods_and_checks": ["Plane-wave PAW DFT in VASP 6.6.1, as the difference of total energies with and without a core hole, corrected on a surface for the hole's periodic images. Each functional takes the same structure, which r²SCAN+rVV10 in our DFT code relaxed, mostly from a learned potential's proposal. Each element's binding energies are tied to one measured line, so the functionals' agreement on their size shows little, and it's their changes between members that test them. The runs have a frozen core, and on our test molecules r²SCAN's 2p shifts of Al, Si, P and S were on average 6 to 7% larger than all-electron PySCF's, by up to 0.6 eV, and some metals' were off by as large a share or more. A small shift whose initial- and final-state parts nearly cancel can be off by a larger one. A member with unlike atoms of an element gives the sort that its note names. Unless the quantity names an element, that atom can be of another element from one member to the next, as the one that binds comes first. Outside metals each face has its own zero, its vacuum level, so a change of binding energy between faces includes that of their potentials, and spectra wouldn't show it as it stands. Members can differ in their site and coverage, and their own records have the known errors."], "members": [{"member": "SiF4", "note": "1s of F in SiF4, bonded to Si, and to Hf of the surface; its sort is unchecked against measurements", "r²SCAN": 690.21, "HSE06": 690.15, "PBEsol": 690.14}, {"member": "SF4", "note": "1s of F in SF4, bonded to S, and to Hf of the surface; its sort is unchecked against measurements", "r²SCAN": 690.09, "HSE06": 690.05, "PBEsol": 690.0}, {"member": "TiF4", "note": "1s of F in TiF4, bonded to Ti, and to Hf of the surface; its own record has a doubt; its sort is unchecked against measurements", "r²SCAN": 689.78, "HSE06": 689.78, "PBEsol": 689.7}, {"member": "HfF4", "note": "1s of F in HfF4, bonded to Hf, and to Hf of the surface; its sort is unchecked against measurements", "r²SCAN": 689.36, "HSE06": 689.3, "PBEsol": 689.31}], "agreement": {"margin": 0.1, "all methods": {"on_each_member's_sign": {"agree": 4, "disagree": 0}, "on_each_pair's_order": {"agree": 5, "disagree": 0, "too_close_to_tell": 1}}, "HSE06 against r²SCAN": {"on_each_member's_sign": {"agree": 4, "disagree": 0}, "on_each_pair's_order": {"agree": 5, "disagree": 0, "too_close_to_tell": 1}, "mean_difference": -0.04, "mean_absolute_difference_as_percent_of_the_mean_size": 0.0, "mean_absolute_difference_in_changes_between_members_as_percent_of_their_mean_size": 7.0}, "PBEsol against r²SCAN": {"on_each_member's_sign": {"agree": 4, "disagree": 0}, "on_each_pair's_order": {"agree": 6, "disagree": 0}, "mean_difference": -0.0725, "mean_absolute_difference_as_percent_of_the_mean_size": 0.0, "mean_absolute_difference_in_changes_between_members_as_percent_of_their_mean_size": 4.5}}}, {"quantity": "shift from the substrate's own line, of a surface atom that the species has changed, in eV", "methods_and_checks": ["Plane-wave PAW DFT in VASP 6.6.1, as the difference of total energies with and without a core hole, corrected on a surface for the hole's periodic images. Each functional takes the same structure, which r²SCAN+rVV10 in our DFT code relaxed, mostly from a learned potential's proposal. Each element's binding energies are tied to one measured line, so the functionals' agreement on their size shows little, and it's their changes between members that test them. The runs have a frozen core, and on our test molecules r²SCAN's 2p shifts of Al, Si, P and S were on average 6 to 7% larger than all-electron PySCF's, by up to 0.6 eV, and some metals' were off by as large a share or more. A small shift whose initial- and final-state parts nearly cancel can be off by a larger one. A member with unlike atoms of an element gives the sort that its note names. Unless the quantity names an element, that atom can be of another element from one member to the next, as the one that binds comes first. Outside metals each face has its own zero, its vacuum level, so a change of binding energy between faces includes that of their potentials, and spectra wouldn't show it as it stands. Members can differ in their site and coverage, and their own records have the known errors."], "members": [{"member": "SiF4", "note": "4f7/2 of surface Hf bonded to 6 O, and to F of the species; its sort is unchecked against measurements", "r²SCAN": 0.72, "HSE06": 0.77, "PBEsol": 0.67}, {"member": "SF4", "note": "4f7/2 of surface Hf bonded to 6 O, and to F of the species; its sort is unchecked against measurements", "r²SCAN": 0.35, "HSE06": 0.37, "PBEsol": 0.33}, {"member": "TiF4", "note": "4f7/2 of surface Hf bonded to 6 O, and to F of the species; its own record has a doubt; its sort is unchecked against measurements", "r²SCAN": 0.69, "HSE06": 0.74, "PBEsol": 0.63}, {"member": "HfF4", "note": "1s of surface O bonded to 3 Hf, and to Hf of the species; its sort is unchecked against measurements", "r²SCAN": 0.62, "HSE06": 0.65, "PBEsol": 0.56}], "agreement": {"margin": 0.1, "all methods": {"on_each_member's_sign": {"agree": 4, "disagree": 0}, "on_each_pair's_order": {"agree": 3, "disagree": 0, "too_close_to_tell": 3}}, "HSE06 against r²SCAN": {"on_each_member's_sign": {"agree": 4, "disagree": 0}, "on_each_pair's_order": {"agree": 3, "disagree": 0, "too_close_to_tell": 3}, "mean_difference": 0.0375, "mean_absolute_difference_as_percent_of_the_mean_size": 6.3, "mean_absolute_difference_in_changes_between_members_as_percent_of_their_mean_size": 9.3}, "PBEsol against r²SCAN": {"on_each_member's_sign": {"agree": 4, "disagree": 0}, "on_each_pair's_order": {"agree": 3, "disagree": 0, "too_close_to_tell": 3}, "mean_difference": -0.0475, "mean_absolute_difference_as_percent_of_the_mean_size": 8.0, "mean_absolute_difference_in_changes_between_members_as_percent_of_their_mean_size": 11.0}}}]}